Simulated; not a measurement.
{"formula": "PtSe2", "space_group": "R-3m", "property": "electronic permittivity and Born charges", "method": {"name": "HSE06 perturbation theory, with the ions held, on the structure from r²SCAN+rVV10", "program": "dft", "known_error": "In our tests of HSE06 on 19 crystals without moments, the electronic permittivity was typically 2% from the measured one, and at worst 35% too low."}, "notes": ["The indices and the reflectance, at normal incidence, hold well below the gap and above the vibrations, and the polarisability is by Clausius and Mossotti's relation. A single permittivity is a mean over directions, and the single index and the reflectance follow from the mean electronic permittivity. The principal indices are listed lowest first, and the birefringence is their spread.", "Tensors have x along a and y in the plane of a and b, and a Born tensor is that of the atom at its site's listed position, with a row for each direction of the field.", "The structure's stability wasn't tested in HSE06.", "The values leave out spin–orbit coupling."], "caution": "Some of these results are doubtful; see the notes after them.", "structure": {"cell": {"a": 3.692, "c": 17.276}, "sites": [["Pt", "3a", 0, 0, 0], ["Se", "6c", 0, 0, 0.2568]], "relaxed_in": "r²SCAN+rVV10", "starting_structure": "a calculated one from the Open Quantum Materials Database"}, "values": {"electronic_permittivity": 13.2, "refractive_index": 3.63, "principal_refractive_indices": [2.75, 3.999, 3.999], "birefringence": 1.25, "reflectance_below_the_gap": 0.323, "electronic_polarisability_Å3_per_formula_unit": 13.0, "electronic_permittivity_tensor": [[16.0, 0, 0], [0, 16.0, 0], [0, 0, 7.56]], "born_charges_e": [{"site": "Pt", "mean": 1.69, "tensor": [[2.6, 0, 0], [0, 2.6, 0], [0, 0, -0.12]]}, {"site": "Se", "mean": -0.85, "tensor": [[-1.3, 0, 0], [0, -1.3, 0], [0, 0, 0.06]]}]}, "ground_state": {"method": "r²SCAN+rVV10", "program": "dft", "energy_above_hull_meV_per_atom": 10, "magnetic_order": "none"}, "notes_on_the_results": {"notes": ["Where the gap without exact exchange is narrow or closed, as it is here, HSE06's electronic permittivity can be far off.", "The remaining notes are on the crystal's structure and ground state.", "The crystal lies 10 meV per atom above another structure of this formula, a measured one (COD 1539198) in space group P-3m1.", "In r²SCAN+rVV10, a gap as narrow as this crystal's is often half the real one, or less."]}, "run_times": {"this_property": ["HSE06 single point (3 atoms, 108 k-points): 6 s on 16 vCPUs (AMD EPYC).", "HSE06 DFPT permittivity and Born charges with their ground state (3 atoms, 108 k-points, 864-point k-mesh for the field's response in a reduced basis, 48-point k-mesh for the exact exchange in that response): 13 min on 16 vCPUs (AMD EPYC).", "Together these used 3.5 vCPU-hours."]}}